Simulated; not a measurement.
{"material": "amorphous In₈₅W₁₀Al₅ oxide", "family": "amorphous oxide semiconductors", "design": {"base": "In", "second": "W", "second_percent": 10, "third": "Al", "third_percent": 5, "fourth": null, "fourth_percent": 0}, "nominal_atomic_percent": {"Al": 1.89, "In": 32.08, "O": 62.26, "W": 3.77}, "method": "One cell of this glass, which learned potentials quenched from the melt and DFT then relaxed. One cell's values scatter about the glass's. Springs kept the hot anions from pairing. So fast a quench leaves more disorder than a real glass has, and the composition may really crystallise or unmix. VASP then calculated the cells in r²SCAN+rVV10 at one k-point, without spin. A cell counts as relaxed if no force is over 0.15 eV/Å. A learned potential proposes how the ions follow a strain or a field, and directions in which it slides are pinned. That can leave one cell's modulus a fifth too high. The moduli are Voigt's averages, an upper bound. Neighbours are counted within 1.32 times the cation's usual distance to its three nearest anions, and their means are over the cations. The mean bond length averages each kind of bond's median. The formation energy is from the elements' crystals and molecules, whose runs had their own cutoff and k-meshes, with no correction. The electrons' responses are plain r²SCAN's. The spectrum is of independent electrons on a finer mesh, with the empty bands raised by HSE06's shift. Tauc's line is fitted where α is 30,000 to 200,000 per cm, and no gap is given where it ends well below the cells' lowest transitions. The index is at 633 nm, from ε∞ in a finite field, with that spectrum's dispersion.", "check_against_measurements": {"summary": "Against measurements on dense films and bulk glasses of oxides and oxynitrides, this method's mean error, and its root-mean-square error in a change, were: density 1% low and 5% (45 cases); Young's modulus 18% low and 21% (29 cases); index 1% high and 3% (34 cases); dielectric constant κ 3% low and 37% (76 cases); Tauc gap 13% low and 23% (31 cases, and 1 with no value). Over amorphous materials of all sorts, they were 1% high and 2% for 50 bond lengths, and 1% high and 13% for 53 coordination numbers. No formation energy or thermal conductivity was compared.", "properties": {"density": {"bar": "met", "least_change_taken_as_resolved": "12%"}, "Young's modulus": {"bar": "missed, with an error in a change of 21% (23% among films), against a bar of 11% and 64% for predicting no change", "least_change_taken_as_resolved": "26%"}, "refractive index": {"bar": "missed, with an error in a change of 4.1% among films, against a bar of 3.5% and 19% for predicting no change", "least_change_taken_as_resolved": "7%"}, "dielectric constant κ": {"bar": "missed, with an error in a change of 37% (45% among films), against a bar of 15% and 90% for predicting no change", "least_change_taken_as_resolved": "57%"}, "mean bond length": {"bar": "missed, with an error in a change of 2.7% among films, against a bar of 2% and 22% for predicting no change", "least_change_taken_as_resolved": "4%"}, "mean coordination number": {"bar": "missed, with an error in a change of 13% (15% among films), against a bar of 10% and 69% for predicting no change", "least_change_taken_as_resolved": "17%"}}}, "atoms_in_the_cell": {"Al": 1, "In": 33, "O": 63, "W": 4}, "density_g_per_cm3": 6.969, "youngs_modulus_gpa": 94.985, "mean_coordination": 5.632, "mean_bond_length_angstrom": 2.122, "formation_energy_ev_per_atom": -1.888, "bulk_modulus_gpa": 102.663, "shear_modulus_gpa": 35.289, "failures": [], "structure_from_the_learned_potential": {"cubic_cell_side_angstrom": 11.015, "positions_angstrom": {"Al": [[1.0, 5.856, 7.899]], "In": [[10.433, 5.315, 10.762], [1.708, 2.871, 6.747], [0.371, 8.827, 6.222], [9.778, 7.68, 2.68], [4.233, 0.615, 5.93], [3.547, 5.062, 9.839], [7.501, 6.407, 6.015], [2.122, 7.767, 10.778], [6.758, 1.845, 3.312], [6.877, 5.043, 9.362], [4.839, 5.266, 3.39], [1.876, 10.55, 8.718], [6.969, 10.841, 0.081], [0.992, 4.814, 2.282], [9.876, 0.536, 7.8], [4.312, 1.951, 8.8], [0.038, 5.761, 5.116], [1.574, 2.18, 0.341], [2.615, 7.551, 2.999], [8.849, 2.643, 0.719], [5.092, 7.913, 9.329], [9.463, 3.692, 8.151], [6.145, 9.058, 3.495], [9.83, 2.552, 4.491], [8.092, 5.235, 2.824], [3.836, 10.472, 0.473], [6.797, 9.539, 7.089], [8.794, 10.353, 4.585], [7.085, 1.826, 6.899], [4.535, 4.704, 6.747], [0.808, 10.389, 3.146], [4.986, 2.667, 0.706], [6.03, 7.244, 1.162]], "O": [[1.417, 4.915, 6.458], [5.683, 0.249, 7.343], [6.854, 1.81, 1.194], [6.281, 5.225, 1.835], [3.12, 3.733, 8.144], [10.339, 8.987, 4.413], [6.981, 6.996, 10.275], [4.537, 9.55, 5.072], [8.968, 0.589, 0.272], [0.116, 4.016, 4.029], [4.208, 6.854, 10.979], [2.19, 6.509, 8.994], [10.325, 0.643, 3.966], [5.428, 3.641, 9.915], [2.868, 5.513, 3.007], [7.284, 8.554, 5.274], [8.309, 10.953, 6.498], [10.613, 2.467, 6.697], [2.416, 9.094, 1.615], [2.828, 1.062, 7.36], [3.6, 6.581, 5.793], [2.377, 0.472, 3.994], [1.208, 6.083, 0.582], [7.835, 4.783, 7.471], [0.613, 9.247, 10.207], [4.956, 1.084, 4.122], [1.946, 2.817, 2.49], [10.95, 0.572, 9.667], [3.065, 2.877, 5.039], [6.797, 9.428, 9.355], [0.104, 4.656, 8.851], [0.595, 0.441, 1.178], [4.808, 3.176, 2.847], [0.584, 6.786, 3.374], [7.31, 10.768, 3.265], [10.568, 9.373, 1.76], [9.466, 9.376, 8.355], [3.1, 3.591, 0.194], [3.712, 1.119, 1.702], [8.618, 4.144, 10.255], [9.686, 5.821, 1.66], [7.616, 7.572, 7.774], [8.433, 1.902, 8.474], [8.959, 5.931, 4.624], [2.36, 8.83, 7.33], [2.651, 0.938, 10.077], [7.656, 7.631, 2.581], [4.948, 8.439, 7.317], [5.896, 5.265, 5.201], [8.881, 9.211, 10.931], [10.967, 6.958, 6.899], [5.702, 9.475, 1.151], [10.916, 3.392, 0.702], [8.54, 3.172, 2.738], [2.094, 8.671, 4.78], [5.233, 0.81, 10.36], [0.534, 10.656, 7.047], [3.4, 9.254, 9.811], [5.098, 5.88, 8.427], [4.813, 7.483, 3.032], [5.246, 2.736, 6.975], [7.832, 2.328, 5.065], [9.66, 6.917, 9.629]], "W": [[8.51, 8.223, 9.319], [10.488, 10.408, 0.104], [3.255, 1.986, 3.418], [3.558, 8.328, 6.074]]}}, "structure_relaxed_by_dft": {"cubic_cell_side_angstrom": 10.982, "positions_angstrom": {"Al": [[0.988, 5.822, 7.889]], "In": [[10.4, 5.311, 10.722], [1.697, 2.855, 6.74], [0.311, 8.794, 6.252], [9.741, 7.638, 2.7], [4.064, 0.388, 5.842], [3.528, 5.032, 9.823], [7.486, 6.402, 5.969], [2.114, 7.751, 10.731], [6.771, 1.832, 3.299], [6.828, 5.011, 9.26], [4.84, 5.277, 3.391], [1.857, 10.531, 8.706], [6.935, 10.811, 0.092], [1.013, 4.769, 2.263], [9.821, 0.53, 7.779], [4.334, 1.931, 8.746], [0.044, 5.739, 5.106], [1.558, 2.179, 0.346], [2.593, 7.498, 2.964], [8.804, 2.654, 0.678], [5.056, 7.898, 9.27], [9.432, 3.665, 8.11], [6.14, 9.019, 3.448], [9.854, 2.507, 4.446], [8.067, 5.184, 2.805], [3.812, 10.467, 0.484], [6.773, 9.537, 7.053], [8.8, 10.309, 4.527], [7.039, 1.803, 6.803], [4.461, 4.681, 6.702], [0.937, 10.342, 3.134], [4.963, 2.691, 0.726], [6.01, 7.2, 1.133]], "O": [[1.424, 4.896, 6.445], [5.598, 0.27, 7.241], [6.825, 1.821, 1.188], [6.259, 5.184, 1.808], [3.08, 3.69, 8.155], [10.273, 8.887, 4.442], [6.969, 6.971, 10.223], [4.505, 9.444, 4.972], [8.941, 0.59, 0.297], [0.126, 4.006, 4.013], [4.182, 6.846, 10.946], [2.18, 6.49, 8.968], [10.388, 0.595, 3.953], [5.377, 3.696, 9.95], [2.868, 5.461, 2.996], [7.243, 8.528, 5.241], [8.273, 10.937, 6.429], [10.584, 2.447, 6.667], [2.395, 9.132, 1.677], [2.817, 1.054, 7.335], [3.538, 6.502, 5.755], [2.468, 0.503, 4.136], [1.199, 6.096, 0.596], [7.88, 4.834, 7.419], [0.607, 9.204, 10.185], [5.013, 1.173, 4.244], [1.934, 2.745, 2.531], [10.909, 0.559, 9.651], [3.124, 2.982, 5.07], [6.751, 9.421, 9.318], [0.116, 4.608, 8.835], [0.632, 0.428, 1.182], [4.818, 3.191, 2.866], [0.59, 6.742, 3.355], [7.308, 10.738, 3.215], [10.527, 9.355, 1.786], [9.393, 9.352, 8.284], [3.054, 3.62, 0.279], [3.773, 1.101, 1.791], [8.583, 4.142, 10.185], [9.62, 5.822, 1.619], [7.551, 7.558, 7.738], [8.375, 1.888, 8.428], [8.947, 5.94, 4.571], [2.338, 8.786, 7.3], [2.648, 0.945, 10.07], [7.615, 7.621, 2.547], [4.913, 8.42, 7.244], [5.887, 5.252, 5.187], [8.85, 9.171, 10.886], [10.916, 6.914, 6.9], [5.666, 9.444, 1.147], [10.883, 3.397, 0.708], [8.562, 3.14, 2.706], [2.062, 8.65, 4.748], [5.215, 0.825, 10.336], [0.527, 10.635, 7.034], [3.382, 9.243, 9.783], [5.053, 5.886, 8.375], [4.781, 7.447, 2.997], [5.399, 2.912, 7.184], [7.855, 2.352, 5.025], [9.644, 6.898, 9.558]], "W": [[8.454, 8.181, 9.28], [10.444, 10.365, 0.135], [3.317, 2.044, 3.462], [3.512, 8.256, 6.025]]}}, "run_times": ["melt and quench on the learned potential PET-MAD-S 1.6 (with VASP's single points, to correct its pressure), 6 runs (97 to 101 atoms): 2,641 to 4,326 s each on 16 vCPUs (AMD EPYC, Intel Xeon).", "r²SCAN+rVV10 relaxation in VASP, 6 runs (97 to 101 atoms): 1,286 to 4,310 s each on 16 vCPUs (AMD EPYC, Intel Xeon).", "r²SCAN response to a field in VASP, 4 runs (97 to 101 atoms): 1,642 to 2,785 s each on 16 vCPUs (AMD EPYC, Intel Xeon).", "r²SCAN+rVV10 force constants in VASP, 4 runs (97 to 101 atoms): 721 to 1,206 s each on 16 vCPUs (AMD EPYC, Intel Xeon).", "r²SCAN+rVV10 elastic constants in VASP, 6 runs (97 to 101 atoms): 1,210 to 2,387 s each on 16 vCPUs (AMD EPYC, Intel Xeon).", "HSE06 levels in VASP, 4 runs (97 to 101 atoms): 212 to 356 s each on 16 vCPUs (AMD EPYC, Intel Xeon).", "r²SCAN optical spectrum in VASP, 4 runs (97 to 101 atoms): 938 to 2,164 s each on 16 vCPUs (AMD EPYC, Intel Xeon)."]}